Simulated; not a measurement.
{"material": "amorphous SiO₂/largely crystalline HfO₂ with an oxide layer of 75% Ac and 25% Ce", "family": "dipole layers between amorphous silica and largely crystalline hafnia", "design": {"dopant": "Ac", "codopant": "Ce", "share": 25}, "added_cations_1e14_per_cm2": {"Ac": 5.44, "Ce": 1.81}, "method": "Learned potentials made this structure. NEP89 quenched the two films, and PET-MAD relaxed them, and then, with every mass set to 25 u, melted the middle of the stack at 5000 K, held it at 3200 K for 4.5 ps, cooled it to 1400 K in 9 ps and then to 100 K, and relaxed it. r²SCAN at 500 eV (PAW, Γ point, dipole correction) then relaxed it for up to 12 steps, towards 0.12 eV/Å. Atoms tagged 0 stayed where the potentials put them, and those tagged 2 moved as one body. The undoped stacks' and crystalline oxides' values were calculated beforehand in the DFT code, with the same PAW files. A threshold shift is the vacuum step of a blank, which is the same stack with a layer of HfO₂, less this stack's.", "check_against_measurements": "This method missed its check: for six elements, differences between mean shifts were 0.32 V off, where 0.25 was allowed and predicting no change gives 0.44. That supports a large change's direction, and not its size. The other quantities are unchecked. No measured shift was compared for Ac. No measured shift was compared for Ce.", "limits": "There is no silicon channel, gate metal or fixed charge, and the layer was put at the interface by hand. The potentials have no explicit long-range electrostatics. PET-MAD's energies favour large dipoles more than r²SCAN's do, so it probably exaggerates differences between layers. The slab's free faces can set its gap. The melt's height is fixed by an assumed volume for each oxide, which the added thickness mostly repeats.", "note": "This is one small glass. Its step scatters from glass to glass by 0.6 to 1.2 V, depending on the layer, so only the mean of many is a prediction. A state's shares are as the DFT code divides it among the atoms, and another division would give other shares.", "zero_of_the_shifts": "The blank only adds HfO₂ to HfO₂, which should shift nothing, yet its vacuum step lies 0.26 ± 0.05 V from that of the stack with no layer, for an unknown cause. So the zero of these shifts is unsure by about that much, and those from the blank were mostly more negative than the measured ones.", "threshold_shift_of_all_cells_V": {"mean": -0.518, "standard_error": 0.067, "cells": 126, "mean_from_the_stack_with_no_layer": -0.249}, "r2SCAN": {"vacuum_step_hafnia_less_silica_eV": 0.914, "slab_gap_eV": 0.224, "highest_filled_state_shares": {"Si": 0.0, "O": 0.94, "Hf": 0.05, "Ac": 0.0, "Ce": 0.0}, "lowest_empty_state_shares": {"Si": 0.0, "O": 0.04, "Hf": 0.0, "Ac": 0.0, "Ce": 0.96}, "threshold_shift_V": -2.075, "largest_force_left_eV_per_angstrom": 0.051, "dopants": {"Ac": {"effective_coordination_number": 6.38, "oxygen_bond_angstrom": 2.566, "share_of_its_oxygens_on_Si": 0.35, "share_of_its_oxygens_on_Hf": 0.71}, "Ce": {"effective_coordination_number": 4.7, "oxygen_bond_angstrom": 2.209, "share_of_its_oxygens_on_Si": 0.33, "share_of_its_oxygens_on_Hf": 0.67}}, "Si_O_Si_bridges": 40, "oxygens_on_one_Si": 15, "O_O_bonds": 0}, "structure_from_the_learned_potentials": {"cell_angstrom": [10.5, 10.5, 30.0], "elements": "Si Si O O Si O Si O Si Si O O O O O O Si O O Si O O Si O O O O O Si O O O O Si O O Si Si O O Si O Si Si O O Si Si O O O O O O Si O O O O O O O Si O O Si O Si Si O O Si O O O O O O Hf O Hf O O O Hf O O O O O O O Hf O O Hf O O O Hf O Hf Hf Hf Hf O Hf O Hf Hf O Hf O O O O O Hf O O Hf Hf O O Hf Hf O O O O O O O O O Hf Hf O O O Hf O Hf Hf O O Ac O Ac O Ac O Ce Ce O O O O Ac O O Ac O O Ac", "tags": "010100001110000111011110010011111110011000011100010101100011100111101110222111122111211111221222111121221221211221212112212121111211122211211112111111111111111111111", "positions_angstrom": [[4.026, 0.804, 6.065], [8.12, 6.318, 11.585], [7.85, 9.579, 5.219], [7.831, 6.479, 9.932], [6.425, 9.243, 5.976], [7.815, 1.216, 8.432], [9.622, 6.257, 5.894], [5.628, 2.714, 8.712], [5.248, 0.545, 13.98], [4.154, 5.982, 10.563], [1.54, 7.368, 10.827], [0.784, 2.546, 5.374], [5.471, 4.987, 5.425], [0.204, 5.222, 5.193], [9.85, 6.064, 7.512], [5.431, 9.465, 13.539], [7.218, 2.441, 9.273], [2.063, 9.36, 8.924], [6.724, 6.075, 7.486], [7.133, 5.483, 8.934], [0.235, 5.031, 9.973], [3.518, 4.466, 10.123], [0.512, 6.128, 11.221], [9.876, 7.841, 5.547], [8.093, 5.905, 5.384], [3.827, 0.855, 13.173], [2.8, 4.302, 5.313], [1.184, 4.244, 7.386], [9.795, 9.936, 13.652], [7.939, 4.802, 12.051], [1.531, 6.614, 8.398], [2.06, 1.547, 9.659], [9.798, 5.922, 14.465], [4.631, 4.008, 9.006], [5.61, 5.251, 9.655], [3.598, 0.368, 7.598], [8.024, 10.09, 8.342], [2.183, 7.776, 9.322], [8.739, 9.24, 14.713], [4.524, 2.376, 5.909], [1.084, 0.961, 5.677], [5.212, 10.276, 5.592], [9.383, 9.387, 5.788], [8.797, 0.463, 10.94], [9.654, 6.854, 11.607], [3.945, 3.522, 13.399], [1.238, 4.073, 5.774], [2.177, 0.593, 8.387], [4.113, 4.438, 7.566], [4.873, 3.906, 16.495], [6.049, 7.687, 5.578], [3.747, 7.227, 9.581], [2.629, 0.649, 5.196], [8.388, 9.794, 9.881], [0.585, 5.073, 14.041], [6.734, 9.429, 7.578], [9.28, 9.691, 7.394], [1.032, 0.646, 7.265], [7.784, 3.958, 8.982], [3.163, 3.294, 18.311], [1.869, 10.208, 11.554], [10.432, 10.447, 5.095], [4.257, 4.004, 6.008], [7.715, 1.806, 10.772], [7.263, 7.427, 12.356], [1.378, 1.169, 11.146], [10.25, 1.195, 10.823], [0.467, 5.274, 8.406], [2.985, 2.272, 13.469], [8.754, 10.174, 12.341], [1.845, 2.236, 12.26], [6.55, 6.152, 5.891], [5.452, 9.844, 24.093], [7.918, 8.425, 22.75], [2.903, 9.968, 24.206], [2.723, 5.774, 18.391], [0.576, 8.944, 13.655], [0.019, 1.311, 22.082], [3.978, 2.051, 16.917], [10.426, 9.995, 24.249], [9.754, 1.421, 23.896], [8.788, 2.286, 15.797], [0.127, 8.296, 22.179], [4.607, 6.571, 19.854], [9.521, 4.758, 23.763], [0.502, 3.136, 17.314], [2.158, 8.367, 17.708], [10.058, 8.824, 18.17], [8.936, 4.205, 19.684], [0.167, 4.894, 22.201], [3.014, 6.625, 24.134], [7.942, 4.573, 22.579], [1.402, 4.256, 18.744], [0.518, 3.084, 24.042], [8.387, 6.451, 24.224], [6.674, 10.029, 22.523], [5.31, 1.17, 18.119], [2.722, 0.487, 17.418], [5.53, 4.961, 22.087], [6.987, 8.31, 14.093], [5.482, 1.369, 22.287], [2.823, 7.584, 19.474], [4.157, 8.307, 23.644], [1.847, 3.08, 22.517], [6.176, 1.565, 19.882], [2.67, 8.334, 22.23], [1.559, 10.031, 22.6], [6.715, 5.365, 18.364], [4.209, 1.121, 23.897], [9.531, 2.308, 20.333], [0.998, 3.158, 20.418], [9.579, 8.1, 23.801], [0.327, 6.51, 24.105], [5.431, 8.303, 21.982], [2.748, 4.872, 22.289], [6.638, 10.132, 20.491], [5.735, 1.811, 24.905], [4.585, 4.952, 18.278], [7.56, 2.572, 21.196], [8.605, 3.03, 24.605], [6.883, 6.399, 22.706], [7.028, 4.491, 20.462], [7.993, 0.941, 23.175], [10.204, 0.968, 13.892], [4.277, 5.008, 23.798], [5.904, 8.136, 19.989], [7.304, 8.277, 18.584], [1.74, 9.518, 20.214], [1.402, 6.603, 20.471], [3.433, 3.085, 23.967], [1.808, 5.58, 14.986], [7.33, 6.576, 20.735], [7.86, 1.845, 18.836], [5.506, 6.837, 24.08], [2.687, 1.216, 22.375], [1.64, 6.535, 22.536], [6.76, 7.079, 16.991], [4.398, 8.986, 18.988], [5.965, 4.364, 24.584], [10.18, 0.882, 19.193], [0.392, 1.959, 15.639], [0.15, 0.188, 16.495], [1.089, 10.175, 18.44], [6.794, 2.878, 23.665], [6.506, 1.447, 13.661], [2.419, 2.124, 15.029], [0.33, 7.482, 16.033], [4.812, 0.653, 15.547], [9.62, 7.155, 19.743], [8.641, 6.67, 16.739], [8.717, 4.286, 17.187], [6.423, 8.943, 16.144], [2.769, 8.868, 12.931], [4.101, 9.22, 16.793], [0.101, 5.68, 18.095], [6.508, 6.597, 14.918], [0.152, 3.524, 14.201], [1.092, 5.31, 12.47], [8.29, 0.004, 17.24], [4.203, 6.388, 12.073], [5.468, 3.511, 19.686], [4.21, 5.524, 14.601], [4.738, 6.7, 16.996], [3.132, 8.281, 14.853], [8.342, 2.855, 13.368]]}, "structure_after_r2SCAN": {"cell_angstrom": [10.5, 10.5, 30.0], "elements": "Si Si O O Si O Si O Si Si O O O O O O Si O O Si O O Si O O O O O Si O O O O Si O O Si Si O O Si O Si Si O O Si Si O O O O O O Si O O O O O O O Si O O Si O Si Si O O Si O O O O O O Hf O Hf O O O Hf O O O O O O O Hf O O Hf O O O Hf O Hf Hf Hf Hf O Hf O Hf Hf O Hf O O O O O Hf O O Hf Hf O O Hf Hf O O O O O O O O O Hf Hf O O O Hf O Hf Hf O O Ac O Ac O Ac O Ce Ce O O O O Ac O O Ac O O Ac", "tags": "010100001110000111011110010011111110011000011100010101100011100111101110222111122111211111221222111121221221211221212112212121111211122211211112111111111111111111111", "positions_angstrom": [[4.026, 0.804, 6.065], [8.019, 6.474, 11.542], [7.85, 9.579, 5.219], [7.767, 6.602, 9.869], [6.425, 9.243, 5.976], [7.815, 1.216, 8.432], [9.622, 6.257, 5.894], [5.628, 2.714, 8.712], [4.954, 0.619, 13.887], [4.126, 5.994, 10.531], [1.492, 7.415, 10.784], [0.784, 2.546, 5.374], [5.471, 4.987, 5.425], [0.204, 5.222, 5.193], [9.85, 6.064, 7.512], [5.104, 9.532, 13.443], [7.205, 2.461, 9.25], [2.07, 9.371, 8.901], [6.724, 6.075, 7.486], [7.124, 5.511, 8.946], [0.214, 5.065, 9.972], [3.503, 4.472, 10.095], [0.441, 6.198, 11.206], [9.876, 7.841, 5.547], [8.093, 5.905, 5.384], [3.516, 0.927, 13.093], [2.8, 4.302, 5.313], [1.184, 4.244, 7.386], [9.561, 10.065, 13.639], [7.737, 4.958, 11.944], [1.526, 6.618, 8.366], [2.002, 1.587, 9.614], [9.528, 6.036, 14.337], [4.634, 4.01, 9.008], [5.598, 5.26, 9.642], [3.598, 0.368, 7.598], [8.024, 10.09, 8.342], [2.169, 7.782, 9.296], [8.498, 9.341, 14.662], [4.524, 2.376, 5.909], [1.084, 0.961, 5.677], [5.212, 10.276, 5.592], [9.383, 9.387, 5.788], [8.674, 0.516, 10.9], [9.581, 6.942, 11.528], [3.724, 3.59, 13.31], [1.238, 4.073, 5.774], [2.177, 0.593, 8.387], [4.113, 4.438, 7.566], [4.568, 4.079, 16.41], [6.049, 7.687, 5.578], [3.723, 7.226, 9.533], [2.629, 0.649, 5.196], [8.327, 9.79, 9.878], [0.341, 5.184, 14.022], [6.734, 9.429, 7.578], [9.28, 9.691, 7.394], [1.032, 0.646, 7.265], [7.776, 3.98, 8.95], [2.84, 3.469, 18.198], [1.625, 10.279, 11.459], [10.432, 10.447, 5.095], [4.257, 4.004, 6.008], [7.588, 1.835, 10.75], [7.19, 7.623, 12.286], [1.202, 1.268, 11.058], [10.1, 1.272, 10.675], [0.467, 5.274, 8.406], [2.721, 2.381, 13.4], [8.58, 10.269, 12.3], [1.61, 2.348, 12.164], [6.55, 6.152, 5.891], [4.995, 10.088, 24.048], [7.461, 8.668, 22.706], [2.446, 10.211, 24.161], [2.384, 5.953, 18.366], [0.367, 9.096, 13.607], [-0.438, 1.566, 22.029], [3.677, 2.232, 16.818], [9.968, 10.239, 24.204], [9.297, 1.664, 23.851], [8.521, 2.409, 15.727], [-0.326, 8.528, 22.131], [4.257, 6.806, 19.778], [9.064, 5.002, 23.718], [0.191, 3.277, 17.247], [1.858, 8.555, 17.608], [9.733, 8.993, 18.115], [8.539, 4.445, 19.653], [-0.303, 5.148, 22.144], [2.557, 6.869, 24.089], [7.485, 4.816, 22.534], [1.077, 4.42, 18.653], [0.061, 3.328, 23.998], [7.93, 6.694, 24.179], [6.217, 10.273, 22.478], [5.009, 1.364, 18.005], [2.43, 0.657, 17.324], [5.08, 5.193, 22.035], [6.723, 8.446, 14.028], [5.025, 1.612, 22.242], [2.461, 7.783, 19.411], [3.7, 8.551, 23.6], [1.39, 3.324, 22.472], [5.816, 1.796, 19.796], [2.213, 8.578, 22.185], [1.102, 10.274, 22.555], [6.34, 5.573, 18.302], [3.752, 1.364, 23.852], [9.151, 2.52, 20.258], [0.607, 3.393, 20.352], [9.122, 8.343, 23.756], [-0.13, 6.754, 24.06], [4.969, 8.553, 21.919], [2.29, 5.116, 22.245], [6.23, 10.37, 20.437], [5.278, 2.055, 24.86], [4.234, 5.149, 18.193], [7.159, 2.794, 21.121], [8.148, 3.274, 24.56], [6.426, 6.643, 22.662], [6.634, 4.719, 20.422], [7.536, 1.184, 23.13], [9.971, 1.101, 13.824], [3.82, 5.252, 23.754], [5.561, 8.364, 19.949], [6.94, 8.472, 18.514], [1.417, 9.698, 20.096], [1.042, 6.835, 20.424], [2.976, 3.328, 23.923], [1.512, 5.658, 15.042], [6.92, 6.81, 20.692], [7.52, 2.064, 18.774], [5.049, 7.08, 24.036], [2.23, 1.46, 22.331], [1.184, 6.778, 22.491], [6.426, 7.255, 16.938], [4.073, 9.184, 18.882], [5.508, 4.607, 24.54], [9.859, 1.088, 19.135], [0.105, 2.103, 15.585], [-0.133, 0.324, 16.412], [0.749, 10.364, 18.351], [6.337, 3.121, 23.62], [6.23, 1.477, 13.535], [2.144, 2.242, 14.944], [0.008, 7.606, 16.013], [4.492, 0.777, 15.444], [9.247, 7.294, 19.705], [8.282, 6.806, 16.661], [8.375, 4.416, 17.16], [6.12, 9.115, 16.049], [2.492, 9.037, 12.904], [3.788, 9.398, 16.748], [-0.222, 5.831, 18.009], [6.185, 6.77, 14.835], [-0.08, 3.629, 14.096], [1.01, 5.458, 12.499], [7.968, 0.162, 17.215], [4.159, 6.433, 12.023], [5.092, 3.725, 19.616], [3.915, 5.642, 14.532], [4.385, 6.907, 16.901], [2.825, 8.403, 14.747], [8.081, 2.982, 13.329]]}, "run_times": ["melt and quench of 2 cells with the learned potential PET-MAD, 64 runs (165 atoms): 2,107 to 7,137 s each on 4 vCPUs (AMD EPYC, Intel Xeon).", "r²SCAN relaxation, 128 runs (165 atoms): 450 to 18,720 s each on 16 vCPUs (AMD EPYC, Intel Xeon).", "HSE06 single point, 4 runs (165 atoms): 809 to 3,202 s each on 16 vCPUs (AMD EPYC, Intel Xeon)."]}